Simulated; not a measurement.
{"subject": "Segregation of Ge in place of Ru to the Σ3 (111)[1-10] symmetric tilt boundary of RuAl (CsCl type)", "series": ["Guests in place of Ru at the Σ3 (111)[1-10] symmetric tilt boundary of RuAl (CsCl type), in which the guest changes", "Ge in place of Ru at the grain boundaries of RuAl (CsCl type), in which the boundary changes"], "method": "Plane-wave PAW r²SCAN, at a cutoff of 450 eV, with no spin–orbit coupling, zero-point energy or entropy. The periodic cell has 112 sites and one guest for every 0.62 nm² of the boundary, 8.4 Å from its images. Its size is fixed, and its second boundary, whose atoms are held, is 12.5 Å away. The learned potential PET-MAD proposed forms at the boundary from 24 starts. r²SCAN relaxed 2 of those forms, mostly the likeliest to be lowest. The perfect crystal, in a cell of 128 sites, was searched likewise. Throughout, the perfect crystal included, the guest replaces one Ru atom. It may prefer another sort of site, which isn't compared here. A guest beside a vacancy wasn't tried, and a large one may lie lower there. Relaxations ran to 0.015 eV/Å, looser than the program's default, on 6 k-points with a Gaussian smearing of 0.25 eV. Each energy is a single point on 39 k-points, at a smearing of 0.15 eV, with a search for lower electronic states, extrapolated to no smearing. In those the program solves a few k-points and interpolates to the rest, which isn't its default, and the search's trials take a coarser mesh. The other cells' meshes are about as dense. The other methods are such single points on r²SCAN's lowest structures, scaled to their own volume of RuAl: PBEsol (360 eV, lengths × 0.9975) and RPBE (360 eV, lengths × 1.0131). Neighbours are an element's atoms up to 1.25 times as far as its nearest. A segregation energy is a form's energy less that of the guest's lowest form in the perfect crystal, so a negative one means that the boundary binds it. Whether the guest would dissolve or precipitate isn't tested.", "known_errors": "In our tests on 6 cases in conducting compounds, twice the area moved the lowest segregation energy by 0.03 eV on average (3% of the mean size, and at most 0.05 eV), and the change in the work of separation by 0.02 eV on average (2% of the mean size, and at most 0.03 eV). Harder searches on other potentials found a form over 0.05 eV lower, in the bulk or at the boundary, in 1 of 20 random cases, and on the faces in 1 of 20. The wider cells were of NiAl, RuAl and TiN, the searches were in those, ZrN and TaN, and neither had a silicide or an antisite.", "lab_check": "Too few measurements could be compared to pass or fail our segregation energies in conducting compounds. Against the only one, a loosely measured free energy in NiAl, r²SCAN bound the guest too strongly, by 438% of the measured size.", "clean_boundary": {"method": "r²SCAN", "crystal": "CsCl type", "sigma": 3, "disorientation_deg": 60.0, "energy_J_m2": 1.557, "excess_volume_A": 0.43, "work_of_separation_J_m2": 4.41, "roomiest_hole_radius_A": 2.08, "roomiest_hole_radius_in_the_bulk_A": 1.67, "repeat_in_coincidence_cells": 1, "found_by": "A search of 1,140 trials on interatomic potentials, ranked by the learned PET-MAD, varied the grains' slide, the boundary's number of atoms and its repeat, at the crystal's composition. r²SCAN relaxed the lowest candidates, and this is the lowest of those that ended soundly, or the simplest that ties with it."}, "in_the_perfect_crystal": [{"form": "in place of Ru", "r²SCAN": {"site_without_the_guest": {"neighbours": "8 Al at a mean 2.58 Å and 6 Ru at a mean 2.98 Å", "Voronoi_volume_A3": 13.3}, "guest_to_neighbours_A": {"Al": [2.73, 2.73, 2.73, 2.73, 2.73, 2.73, 2.73, 2.73], "Ru": [2.9, 2.9, 2.9, 2.9, 2.9, 2.9]}, "guest_Voronoi_volume_A3": 14.6, "largest_move_of_the_host_A": 0.15, "guest_Bader_charge_e": -0.9}}], "at_the_boundary": [{"form": "in place of Ru, 1.2 Å from the plane", "such_places_per_nm2": 12.98, "r²SCAN": {"site_without_the_guest": {"neighbours": "4 Ru at a mean 2.70 Å and 7 Al at a mean 2.63 Å", "Voronoi_volume_A3": 13.6}, "guest_to_neighbours_A": {"Ru": [2.38, 2.69, 2.69, 2.69], "Al": [2.56, 2.66, 2.66, 2.66, 2.75, 2.75, 2.75]}, "guest_Voronoi_volume_A3": 13.9, "largest_move_of_the_host_A": 0.14, "guest_Bader_charge_e": -0.75, "segregation_energy_eV": -0.93}}, {"form": "in place of Ru, 2.6 Å from the plane", "such_places_per_nm2": 12.98, "r²SCAN": {"site_without_the_guest": {"neighbours": "8 Al at a mean 2.62 Å and 6 Ru at a mean 2.96 Å", "Voronoi_volume_A3": 13.5}, "guest_to_neighbours_A": {"Al": [2.71, 2.71, 2.71, 2.74, 2.74, 2.74, 2.75, 2.93], "Ru": [2.81, 2.81, 2.81, 2.88, 2.88, 2.88]}, "guest_Voronoi_volume_A3": 14.5, "largest_move_of_the_host_A": 0.18, "guest_Bader_charge_e": -0.68, "segregation_energy_eV": 0.3}}], "lowest_form": {"segregation_energy_eV": {"r²SCAN": -0.93, "PBEsol": -1.0, "RPBE": -0.89}, "agreement": "The methods agree on the sign. In r²SCAN, PBEsol and RPBE the boundary binds the guest. They span 0.11 eV, or 11% of the largest."}, "cohesion": {"method": "The cell is parted at a weak cut, though not the weakest, by 13 Å of vacuum, with a dipole correction, and relaxed. The change in the work of separation is the guest's energy on the faces less that in its lowest form at the boundary (Rice and Wang's measure), so a positive one strengthens it and a negative one embrittles it. This is ideal brittle parting, with no plasticity, and it matters only as far as the guest gathers there. r²SCAN relaxed 4 of the potential's forms on the faces.", "lab_check": "Too few measurements could be compared to pass or fail our changes to cohesion in conducting compounds. r²SCAN had the right sign for 0 of 2 guests that mechanical tests find to strengthen NiAl's boundaries, or for 2 of 2 with the guest left where the cut finds it. No other compound was checked.", "doubts": ["Some of these results are doubtful; see the notes after them."], "with_the_guest_in_its_lowest_form_on_or_just_under_either_face": {"form": "0.8 Å beyond the outermost plane of a face that ends in Ru, with one Ru site left empty on the other face", "r²SCAN": {"site_without_the_guest": {"neighbours": "7 Al at a mean 2.57 Å and 3 Ru at a mean 3.02 Å"}, "guest_to_neighbours_A": {"Ru": [2.49, 2.49, 2.49, 2.49], "Al": [2.85, 2.85, 2.86]}, "largest_move_of_the_host_A": 0.61, "guest_Bader_charge_e": 0.06, "change_in_work_function_eV": 0.18, "segregation_energy_eV": -3.12}, "change_in_work_of_separation_eV_per_guest": {"r²SCAN": -2.19, "PBEsol": -2.73, "RPBE": -2.42}, "at_this_coverage": {"r²SCAN": {"J_m2": -0.57, "percent_of_the_clean_work": -12.9}}, "agreement": "The methods agree on the sign. In r²SCAN, PBEsol and RPBE it lowers the work of this parting, which may not be the easiest. They span 0.54 eV, or 20% of the largest."}, "with_the_guest_left_where_that_cut_finds_it": "the same form", "notes_on_the_results": {"doubts": ["A form that counts on the faces moves three or more of the host's atoms by over 0.6 Å in this narrow cell, so its energy may depend on the coverage. ", "In r²SCAN, PBEsol and RPBE, on the faces, the cell without the guest is magnetic, and the guest can change its moments.", "So its faces are metastable, and the value of a guest that disturbs them is unsure by up to about 0.8 eV."]}}, "structure": {"about": "The lowest form at the boundary, relaxed in r²SCAN, in Å, from the guest outwards. The boundary is normal to z.", "cell": [[8.437, 0.0, 0.0], [4.219, 7.307, 0.0], [0.0, 0.0, 24.968]], "atoms": "Ge 0.00 0.00 0.00; Ru 0.00 0.00 2.38; Al 0.00 0.00 -2.56; Al -2.21 1.28 -0.75; Al 2.21 1.28 -0.75; Al 0.00 -2.56 -0.75; Ru 2.03 -1.18 -1.32; Ru -2.04 -1.18 -1.32; Ru 0.00 2.35 -1.32; Al 2.08 -1.20 1.34; Al -2.08 -1.20 1.34; Al 0.00 2.41 1.33; Al 2.07 1.19 3.22; Al 0.00 -2.39 3.22; Al -2.07 1.19 3.22; Ru -2.10 1.21 -3.25; Ru 2.10 1.21 -3.25; Ru 0.00 -2.43 -3.25; Ru -4.22 -0.01 0.14; Ru -2.12 -3.65 0.15; Ru 0.00 2.47 3.94; Ru 2.14 -1.24 3.95; Ru -2.14 -1.24 3.95; Al 0.00 2.43 -4.10; Al 2.11 -1.22 -4.10; Al -2.11 -1.22 -4.10; Ru 4.22 0.02 2.46; Ru 2.13 3.64 2.46; Al -2.12 -3.65 -2.47; Al -4.22 -0.01 -2.47; Al -4.22 -2.44 -0.67; Al 0.00 0.00 4.96; Ru 0.00 0.00 -5.01; Al 4.22 2.44 1.18; Ru 4.22 2.43 -1.49; Ru -4.22 -2.44 -3.20; Al -4.22 -2.44 3.25; Ru 4.22 2.44 3.84; Ru 2.11 1.22 5.77; Ru -2.11 1.22 5.77; Ru 0.00 -2.44 5.77; Al 2.11 1.22 -5.87; Al -2.12 1.22 -5.87; Al 0.00 -2.45 -5.87; Al 4.22 2.43 -4.13; Ru -4.22 -0.01 -4.98; Ru -2.12 -3.65 -4.98; Al 4.22 0.00 5.04; Al 2.11 3.65 5.04; Al 0.00 2.43 6.64; Al 2.11 -1.22 6.64; Al -2.11 -1.22 6.64; Ru 0.00 2.43 -6.73; Ru 2.11 -1.22 -6.73; Ru -2.11 -1.22 -6.73; Ru -6.32 -3.65 0.15; Al 0.00 0.00 -7.48; Ru 0.00 0.00 7.49; Ru -4.22 -2.44 5.80; Al -4.22 -2.44 -5.86; Ru 6.31 3.64 2.47; Al -6.32 -3.65 -2.47; Al 4.22 2.43 6.63; Ru 4.22 2.43 -6.74; Al -2.11 3.65 -7.47; Al 2.11 3.65 -7.47; Al -4.22 -0.01 -7.47; Ru 2.11 3.65 7.52; Ru 4.22 0.00 7.52; Al 2.11 1.21 8.39; Al -2.11 1.21 8.39; Al 0.00 -2.44 8.39; Ru -6.32 -3.65 -4.98; Al 6.33 3.65 5.04; Ru 2.11 1.21 -8.61; Ru -2.11 1.22 -8.61; Ru 0.00 -2.44 -8.61; Al 0.00 2.43 -9.26; Al 2.11 -1.22 -9.26; Al -2.11 -1.22 -9.26; Ru 0.00 2.43 9.26; Ru 2.11 -1.22 9.26; Ru -2.11 -1.22 9.26; Al -4.22 -2.44 8.41; Ru -4.22 -2.44 -8.61; Al 0.00 0.00 9.99; Ru 0.00 0.00 -10.06; Ru 4.22 2.43 9.26; Al 4.22 2.43 -9.26; Ru 6.32 3.65 7.52; Al 2.11 3.65 10.01; Al -2.11 3.65 10.01; Al -4.22 0.00 10.01; Ru 2.11 3.65 -10.06; Ru -2.11 3.65 -10.06; Ru -4.22 0.00 -10.06; Ru -2.11 1.21 11.13; Ru 2.11 1.21 11.13; Ru 0.00 -2.44 11.13; Al 2.11 1.22 -11.22; Al -2.11 1.22 -11.22; Al 0.00 -2.44 -11.22; Al 0.00 2.43 11.79; Al 2.11 -1.22 11.79; Al -2.11 -1.22 11.79; Ru -4.22 -2.44 11.13; Al -4.22 -2.44 -11.22; Ru 0.00 0.00 -12.38; Al 4.22 2.43 11.79; Ru 2.11 3.65 -12.38; Ru -2.11 3.65 -12.38; Ru -4.22 0.00 -12.38"}, "run_times": ["relaxations with the learned potential PET-MAD, which propose the guest's sites, 3 runs (112 to 128 atoms): 56 to 151 s each on 16 vCPUs (AMD EPYC, Intel Xeon).", "r²SCAN relaxation, 15 runs (112 to 128 atoms): 88 to 1,328 s each on 8 vCPUs (AMD EPYC, AMD EPYC 9755, Intel Xeon, Intel Xeon 6975P-C).", "r²SCAN single point, with a search for lower electronic states, in the DFT code, 2 runs (128 atoms): 162 to 230 s each on 16 vCPUs (AMD EPYC).", "PBEsol stresses of the perfect crystal, for its lattice, in the DFT code (2 atoms): 5 s on 16 vCPUs (AMD EPYC).", "PBEsol single point, with a search for lower electronic states, in the DFT code (128 atoms): 69 s on 16 vCPUs (AMD EPYC).", "PBEsol single point, with a search for lower electronic states, in the DFT code, 2 runs (112 to 128 atoms): 17 to 33 s each on one H200.", "RPBE stresses of the perfect crystal, for its lattice, in the DFT code (2 atoms): 5 s on 16 vCPUs (AMD EPYC).", "RPBE single point, with a search for lower electronic states, in the DFT code (128 atoms): 90 s on 16 vCPUs (AMD EPYC).", "RPBE single point, with a search for lower electronic states, in the DFT code, 2 runs (112 to 128 atoms): 21 to 35 s each on one H100.", "r²SCAN single point, with a search for lower electronic states, in the DFT code, 3 runs (112 atoms): 714 to 811 s each on 8 vCPUs (AMD EPYC, AMD EPYC 9755).", "PBEsol single point, with a search for lower electronic states, in the DFT code, 2 runs (112 atoms): 284 to 312 s each on 8 vCPUs (AMD EPYC, AMD EPYC 9755).", "RPBE single point, with a search for lower electronic states, in the DFT code, 2 runs (112 atoms): 290 to 357 s each on 8 vCPUs (AMD EPYC, AMD EPYC 9755).", "r²SCAN single point, with a search for lower electronic states, in the DFT code (112 atoms): 79 s on one H200.", "r²SCAN single point, with a search for lower electronic states, in the DFT code (112 atoms): 85 s on one H100.", "PBEsol single point, with a search for lower electronic states, in the DFT code (112 atoms): 32 s on one H100.", "RPBE single point, with a search for lower electronic states, in the DFT code (112 atoms): 56 s on one H200."]}